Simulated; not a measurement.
{"formula": "BaHo2O4", "space_group": "Pnma", "property": "refractive index and optical absorption", "method": {"name": "r²SCAN by independent particles, moved to HSE06's gap, without excitons, local fields, phonons or spin–orbit coupling", "program": "our DFT code"}, "notes": ["The 4f electrons of Ho are held in the core, so every transition from or to them is missing, and the real crystal can absorb light below these onsets.", "The remaining notes are on the crystal's structure and ground state.", "Ho is calculated as trivalent, with its 4f electrons held in the core, so their moment and levels are left out. Its PAW file is pslibrary's, regenerated with an added f projector that was set by agreement with VASP.", "The gap in r²SCAN is usually too narrow, but the 4f levels that are left out, above all Pr's and Tb's, can really lie inside a wide gap, and make the real one narrower still."], "caution": "The crystal's structure or ground state is in some doubt; see the notes after the results.", "values": {"refractive_index_at_long_wavelengths": 1.95, "electronic_permittivity": 3.8, "refractive_index_at_589_nm": 1.98, "refractive_index_at_589_nm_by_polarisation": {"along a": 1.97, "along b": 2.0, "along c": 1.98}, "birefringence_at_long_wavelengths": 0.024, "birefringence_at_589_nm": 0.026, "abbe_number": 43, "onset_of_direct_absorption_at_1_per_μm_eV": 5.39, "onset_above_band_gap_eV": 0.62, "onset_of_direct_absorption_at_10_per_μm_eV": 6.54, "direct_absorption_at_589_nm_per_μm": 0, "efficiency_of_an_ideal_solar_cell_0.5_μm_thick_by_direct_absorption_percent": 0.0}, "structure": {"cell": {"a": 10.371, "b": 3.432, "c": 12.053}, "sites": [["Ba", "4c", 0.2469, 0.25, 0.1492], ["Ho", "4c", 0.0736, 0.25, 0.3891], ["Ho", "4c", 0.0779, 0.25, 0.8913], ["O", "4c", 0.0701, 0.25, 0.5742], ["O", "4c", 0.2905, 0.25, 0.8423], ["O", "4c", 0.385, 0.25, 0.518], ["O", "4c", 0.4813, 0.25, 0.2828]], "relaxed_in": "r²SCAN", "starting_structure": "a calculated one from the Materials Project"}, "ground_state": {"method": "r²SCAN", "program": "our DFT code", "energy_above_hull_meV_per_atom": 0, "magnetic_order_without_4f_moments": "none"}, "notes_on_the_results": {"notes": ["Every transition is moved up by 0.96 eV, which makes the least direct gap 4.77 eV, as in HSE06. That is also its band gap.", "The transition across r²SCAN's least direct gap, at Γ, is forbidden or nearly so: its Kane energy 2|p|²/m is under 0.01 eV. The first transition at that point whose mean Kane energy is 1 eV or more lies 1.61 eV higher.", "Direct absorption that is under 1 per μm, but can still matter in a thick piece, begins at the least direct gap of 4.77 eV.", "Some polarisation reaches 1 per μm at 5.34 eV, and at 5.53 eV all of them do, a spread of 0.19 eV. By axis, it is first reached at 5.53 eV along a, 5.37 eV along b and 5.34 eV along c.", "Up to 12 eV, the mean ε₂, smoothed, has a peak of 5.4 at 8.7 eV.", "The onsets share the error of HSE06's gap. In our tests on crystals other than halides to which it gave 4 to 6 eV, HSE06 missed 14 measured band gaps by 0.4 eV on average, nearly always too narrow, and 28 edges of absorption by as much, either way.", "The remaining notes are on the crystal's structure and ground state.", "Learned potentials relaxed some other structures of this formula and put them higher, and DFT didn't calculate them, so one may still be lower."], "on_the_method": {"known_error": "We have no test with 4f electrons held in the core, and in our tests on 54 other crystals with direct gaps over 1.2 eV, it missed the refractive index measured below the gap by 3% on average."}}, "run_times": {"this_property": ["Our DFT code, HSE06 single point with band energies (28 atoms, 12 k-points, bands at 4 k-points): 3.9 min on 16 vCPUs (AMD EPYC).", "Our DFT code, r²SCAN single point with independent-particle optics, 2 runs (28 atoms, 48 k-points): 60 s (1 k-point for the optics, 111 empty bands) and 23 min (149 empty bands) on 4 vCPUs (AMD EPYC).", "Together these used 2.6 vCPU-hours."]}}